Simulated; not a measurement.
{"formula": "Cu7Zn4Al", "space_group": "P-1", "property": "electric field gradients and quadrupole couplings", "method": {"name": "r²SCAN", "program": "dft", "known_error": "In our tests on 74 crystals, 83 quadrupole couplings of various elements lay typically 10% from the measured ones, and within 25% four times in five, though small ones can be far off."}, "notes": ["The gradients are for atoms at rest. Vzz is the tensor's principal value of largest size. A coupling is the size of eQVzz/h, for the isotope's tabulated quadrupole moment Q (Stone, IAEA, INDC(NDS)-0833, 2021). A site's number counts its element's sites in the structure's order."], "caution": "Some of these results are doubtful; see the notes after them.", "structure": {"cell": {"a": 4.558, "b": 5.107, "c": 6.515, "alpha": 92.64, "beta": 102.21, "gamma": 88.68}, "sites": [["Cu", "1a", 0, 0, 0], ["Cu", "2i", 0.21, 0.5091, 0.6652], ["Cu", "2i", 0.285, 0.7456, 0.331], ["Cu", "2i", 0.5018, 0.2524, 1.0002], ["Zn", "2i", 0.2159, 1.0125, 0.6746], ["Zn", "2i", 0.2942, 0.2491, 0.3355], ["Al", "1c", 0, 0.5, 0]], "relaxed_in": "r²SCAN", "starting_structure": "a calculated one from the Alexandria database"}, "values": {"sites": {"Cu1": {"Vzz_1e21_V_per_m2": -2.62, "asymmetry": 0.86, "Vzz_axis": "at 71° to its shortest bond (to Zn)", "isotope": "63Cu", "quadrupole_coupling_size_MHz": 13.9, "highest_NQR_line_MHz": 7.78}, "Cu2": {"Vzz_1e21_V_per_m2": -2.01, "asymmetry": 0.61, "Vzz_axis": "at 88° to its shortest bond (to Zn)", "isotope": "63Cu", "quadrupole_coupling_size_MHz": 10.7, "highest_NQR_line_MHz": 5.67}, "Cu3": {"Vzz_1e21_V_per_m2": 2.07, "asymmetry": 0.75, "Vzz_axis": "at 42° to its shortest bond (to Zn)", "isotope": "63Cu", "quadrupole_coupling_size_MHz": 11.0, "highest_NQR_line_MHz": 6.01}, "Cu4": {"Vzz_1e21_V_per_m2": -0.88, "asymmetry": 0.67, "Vzz_axis": "at 58° to its shortest bond (to Zn)", "isotope": "63Cu", "quadrupole_coupling_size_MHz": 4.67, "highest_NQR_line_MHz": 2.5}, "Zn1": {"Vzz_1e21_V_per_m2": 0.84, "asymmetry": 0.86, "isotope": "67Zn", "quadrupole_coupling_size_MHz": 2.49, "highest_NQR_line_MHz": 0.673}, "Zn2": {"Vzz_1e21_V_per_m2": -0.99, "asymmetry": 0.42, "isotope": "67Zn", "quadrupole_coupling_size_MHz": 2.92, "highest_NQR_line_MHz": 0.848}, "Al": {"Vzz_1e21_V_per_m2": -0.51, "asymmetry": 0.97, "isotope": "27Al", "quadrupole_coupling_size_MHz": 1.79, "highest_NQR_line_MHz": 0.477}}}, "ground_state": {"method": "r²SCAN", "program": "dft", "energy_above_hull_meV_per_atom": 20, "magnetic_order": "none"}, "notes_on_the_results": {"notes": ["At Cu2, a coarser mesh of k-points changes the gradient by 6%.", "At Cu4, a coarser mesh of k-points changes the gradient by 14%.", "By Löwdin's projections, Cu1's d orbitals hold 9.78 electrons, and dxy + dx²−y² − (dxz + dyz)/2 − dz² is −0.02, with z along the axis of Vzz; Cu2's d orbitals hold 9.80 electrons, and dxy + dx²−y² − (dxz + dyz)/2 − dz² is −0.01, with z along the axis of Vzz; Cu3's d orbitals hold 9.80 electrons, and dxy + dx²−y² − (dxz + dyz)/2 − dz² is +0.02, with z along the axis of Vzz. These counts move charge from anions to cations, so they compare only between sites with like neighbours, and to about 0.03 electron. A positive imbalance makes Vzz more positive, but uneven p orbitals, which aren't counted, often outweigh it.", "At Zn1, Zn2 and Al, a coarser mesh of k-points may change the gradient by up to a quarter, or by 0.04 × 10²¹ V/m² where it is small.", "Where the asymmetry is near 1, Vzz's sign and axis say little."]}, "run_times": {"this_property": ["r²SCAN single point with electric field gradients, 2 runs (12 atoms): 27 s (616 k-points) and 50 s (1,344 k-points) on 16 vCPUs (AMD EPYC).", "r²SCAN single point (12 atoms, 616 k-points): 31 s on 16 vCPUs (AMD EPYC).", "Together these used 29 vCPU-minutes."]}}